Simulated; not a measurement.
{"formula": "AgGaTe2", "space_group": "P2_1/c", "property": "spin–orbit splittings at the band edges", "method": {"name": "r²SCAN with spin–orbit coupling", "program": "dft", "known_error": "In our tests on 11 semiconductors with no atom heavier than tellurium, r²SCAN's split-off energies were typically 5% under the measured ones (in Carrier and Wei, arXiv:cond-mat/0403409), while its gaps are usually too narrow, and its spin splittings have had only one test against measurement (Sakano et al., arXiv:1205.3005)."}, "notes": ["The bands, and so the gap, were made self-consistent with spin–orbit coupling, with no atom moved.", "The crystal has an inversion, which with time reversal keeps every level twofold, so no band's spins are split.", "The remaining notes are on the crystal's structure and ground state.", "r²SCAN+rVV10 puts Cu's and Ag's filled d levels too high, so such a compound's gap is typically 0.6 to 1.1 eV too narrow, and can close."], "values": {"r²SCAN_gap_without_the_coupling_eV": 0.88, "r²SCAN_gap_with_the_coupling_eV": 0.8, "valence_top_at": "Γ", "conduction_bottom_at": "Γ", "valence_spin_splitting_meV": 0, "valence_spin_splitting_coefficient_α_eV_Å": 0, "conduction_spin_splitting_meV": 0, "conduction_spin_splitting_coefficient_α_eV_Å": 0}, "measured": ["Measured on AgGaTe2 (chalcopyrite, I-42d): band gap 1.32 eV (direct).", "Measured on AgGaTe2 (I-42d): band gap 1.32 eV."], "structure": {"cell": {"a": 8.365, "b": 8.196, "c": 7.517, "beta": 114.28}, "sites": [["Ag", "4e", 0.1181, 0.1088, 0.4298], ["Ga", "4e", 0.336, 0.6303, 0.5051], ["Te", "4e", 0.1596, 0.6601, 0.7262], ["Te", "4e", 0.3204, 0.1494, 0.8279]], "relaxed_in": "r²SCAN+rVV10", "starting_structure": "a calculated one from the Open Quantum Materials Database"}, "ground_state": {"method": "r²SCAN+rVV10", "program": "dft", "energy_above_hull_meV_per_atom": 44, "magnetic_order": "none"}, "notes_on_the_results": {"notes": ["Without the coupling, neither edge is a threefold level that lies clear of the other bands, so no split-off energy is given.", "The remaining notes are on the crystal's structure and ground state.", "The crystal lies 44 meV per atom above another structure of this formula, a measured one (COD 1509354) in space group I-42d."]}, "run_times": {"this_property": ["r²SCAN single point (16 atoms, 3×3×3 k-mesh): 14 s on 4 vCPUs (AMD EPYC).", "r²SCAN single point (16 atoms, 90 k-points): 13 s on 16 vCPUs (AMD EPYC).", "r²SCAN single point with band energies, 2 runs (16 atoms, 48 k-points): 12 s (bands at 20 k-points) and 25 s (bands at 105 k-points) on 16 vCPUs (AMD EPYC).", "r²SCAN+SOC single point with band energies (16 atoms, 32 k-points, with a search for the band edges over many further k-points): 42 s on 16 vCPUs (AMD EPYC).", "Together these used 25 vCPU-minutes."]}}